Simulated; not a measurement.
{"material": "amorphous Y₀.₆Ga₀.₄O₁.₅ on Si", "family": "amorphous insulators on silicon, germanium and other cubic channels", "design": {"channel": "Si", "host": "Y", "guest": "Ga", "share": 0.4, "nitrogen": 0}, "what": "one cell of amorphous Y₀.₆Ga₀.₄O₁.₅", "formula": "Ga17Y25O63", "method": "Quenched from the melt with the learned potential PET-MAD, which also gave the vibrations, and relaxed with its cell in r²SCAN (our DFT code). The gap with vibrations is from one snapshot, so its difference from the gap at rest is noisy. A gap is at Γ. It passes over one filled level for every 20 anions, and up to as many empty ones that are spread over fewer than ten atoms. The optical permittivity is from r²SCAN in VASP.", "check_against_measurements": {"summary": "This method failed its check, against internal photoemission from one group on 12 channels and photoemission from seven groups on silicon. Between channels, a change in the insulator's conduction edge over the channel's valence edge was 0.68 eV off (root mean square), where 0.5 was allowed and predicting no change gives 0.70. A change of insulator was 0.69 eV off for electrons, against 0.64, and 0.87 for holes, against 0.92. Without silica, both were about twice as far off as predicting no change. Against internal photoemission, the conduction edges of insulators other than silica lay 0.5 eV too low on silicon, on average, and 0.5 eV too high on germanium. Barriers for holes were 0.7 eV too high on average, and Al₂O₃'s and HfO₂'s on silicon 0.9 to 2.3 eV too high. Nine of the alloy channels weren't compared, SiGe among them. The channel's gap, which the barrier for electrons subtracts, is unchecked, as are the density, the permittivity and the bonds.", "properties": {}}, "caveats": ["By our own rule, a cell is partly crystallised if its cations' strongest Bragg peak is over half a perfect crystal's. Glassy ones have 0.15 to 0.4 of it, and some lie between.", "The hybrid's gaps of these glasses can miss those of real films by about 2 eV either way. Silica's is 9.9 eV against a measured 8.9 (Afanas'ev and Stesmans, 2000)."], "quench_ps": 14.4, "partly_crystallised": false, "density_g_cm3": 5.162, "optical_permittivity_zz": 3.689, "gap_ev": {"r2scan": 3.758, "hse06": 4.791, "dielectric_dependent_pbe0": 5.724, "dielectric_dependent_pbe0_with_vibrations": 5.555}, "cations": {"Ga": {"anions_around": 4.118, "median_bond_angstrom": 1.855}, "Y": {"anions_around": 6.72, "median_bond_angstrom": 2.319}}, "largest_force_left_ev_angstrom": 0.047, "structure_from_learned_potential": {"lattice_angstrom": [[11.259, 0.0, 0.0], [0.0, 11.259, 0.0], [0.0, 0.0, 11.259]], "sites_fractional": [["Ga", 0.0676, 0.1253, 0.0528], ["O", 0.6797, 0.2041, 0.0816], ["O", 0.712, 0.9511, 0.0071], ["Ga", 0.2417, 0.3135, 0.7976], ["Y", 0.7895, 0.6121, 0.3407], ["O", 0.1717, 0.4308, 0.3192], ["O", 0.8274, 0.208, 0.3143], ["Y", 0.1593, 0.5984, 0.2254], ["O", 0.3045, 0.8801, 0.9365], ["O", 0.6068, 0.3182, 0.4908], ["O", 0.6748, 0.9614, 0.2389], ["O", 0.9924, 0.9475, 0.4857], ["O", 0.6655, 0.7642, 0.4012], ["O", 0.1583, 0.9961, 0.0924], ["Y", 0.8209, 0.0956, 0.1571], ["Ga", 0.2027, 0.7153, 0.6342], ["Y", 0.8981, 0.5825, 0.0533], ["O", 0.884, 0.729, 0.4693], ["Ga", 0.6225, 0.7268, 0.5509], ["Y", 0.7066, 0.3668, 0.9464], ["O", 0.8971, 0.3468, 0.8906], ["Ga", 0.1687, 0.3558, 0.0345], ["Y", 0.9565, 0.1896, 0.7957], ["Y", 0.2036, 0.221, 0.3068], ["O", 0.8359, 0.2257, 0.6375], ["O", 0.0542, 0.2828, 0.4349], ["O", 0.7552, 0.5551, 0.922], ["Y", 0.4451, 0.4016, 0.4124], ["O", 0.7928, 0.4296, 0.1444], ["O", 0.2807, 0.4147, 0.927], ["O", 0.0869, 0.1035, 0.6527], ["O", 0.1309, 0.2202, 0.9348], ["Ga", 0.5201, 0.0234, 0.2631], ["Ga", 0.6987, 0.6445, 0.8012], ["O", 0.458, 0.7357, 0.5409], ["Y", 0.8097, 0.8915, 0.3901], ["O", 0.0664, 0.4589, 0.0968], ["O", 0.298, 0.6842, 0.7641], ["O", 0.8106, 0.764, 0.7859], ["Y", 0.9657, 0.3824, 0.2733], ["Ga", 0.0475, 0.8825, 0.1509], ["O", 0.0974, 0.3486, 0.7275], ["Ga", 0.1382, 0.8992, 0.4052], ["Y", 0.5343, 0.5902, 0.168], ["Y", 0.7451, 0.4065, 0.6014], ["Y", 0.7031, 0.0355, 0.6887], ["O", 0.3306, 0.533, 0.4877], ["Ga", 0.6116, 0.0988, 0.9676], ["O", 0.8237, 0.4323, 0.412], ["O", 0.7393, 0.0491, 0.4929], ["Y", 0.499, 0.2365, 0.7567], ["Y", 0.3355, 0.833, 0.1377], ["Ga", 0.6622, 0.8389, 0.1246], ["Y", 0.9251, 0.1578, 0.4818], ["O", 0.4262, 0.0177, 0.1312], ["O", 0.6069, 0.5231, 0.3345], ["O", 0.4756, 0.2264, 0.96], ["O", 0.3612, 0.3813, 0.7023], ["O", 0.9209, 0.9412, 0.2313], ["O", 0.5075, 0.0169, 0.8653], ["O", 0.3455, 0.935, 0.643], ["O", 0.5235, 0.1094, 0.6033], ["O", 0.2381, 0.676, 0.0659], ["O", 0.2807, 0.2628, 0.1181], ["O", 0.9302, 0.076, 0.9796], ["O", 0.5541, 0.1716, 0.3205], ["O", 0.1992, 0.0486, 0.406], ["O", 0.4432, 0.9465, 0.3838], ["Y", 0.8702, 0.8936, 0.9117], ["O", 0.0799, 0.8143, 0.7111], ["O", 0.226, 0.7794, 0.4836], ["Y", 0.6796, 0.3372, 0.2768], ["Y", 0.4338, 0.521, 0.8241], ["O", 0.7415, 0.6978, 0.1539], ["O", 0.0348, 0.2104, 0.1852], ["Y", 0.3315, 0.077, 0.968], ["O", 0.4726, 0.3855, 0.2189], ["O", 0.5149, 0.7762, 0.102], ["O", 0.1053, 0.5915, 0.6007], ["O", 0.3095, 0.1632, 0.7786], ["O", 0.5434, 0.6826, 0.8224], ["O", 0.6015, 0.8738, 0.6377], ["O", 0.3643, 0.6661, 0.2686], ["Ga", 0.4663, 0.9083, 0.5364], ["Y", 0.4378, 0.8436, 0.7963], ["O", 0.8908, 0.9949, 0.7419], ["O", 0.9641, 0.5924, 0.2466], ["Y", 0.1704, 0.4222, 0.5298], ["O", 0.6034, 0.4034, 0.7705], ["Ga", 0.4255, 0.3405, 0.0689], ["O", 0.9963, 0.7925, 0.0227], ["Ga", 0.9881, 0.4541, 0.8035], ["Ga", 0.356, 0.6817, 0.4283], ["Y", 0.2756, 0.1069, 0.5854], ["Ga", 0.609, 0.1543, 0.4708], ["O", 0.6997, 0.6099, 0.631], ["O", 0.3083, 0.2693, 0.4694], ["O", 0.0227, 0.5915, 0.879], ["O", 0.6889, 0.1696, 0.8343], ["Ga", 0.0239, 0.9542, 0.6498], ["O", 0.1479, 0.8155, 0.2621], ["O", 0.8975, 0.4888, 0.6759], ["Y", 0.9269, 0.6726, 0.6424], ["Y", 0.1606, 0.7283, 0.9058], ["O", 0.5115, 0.4721, 0.0048]]}, "structure_after_r2scan": {"lattice_angstrom": [[11.369, 0.269, 0.211], [0.269, 11.394, 0.031], [0.211, 0.031, 10.976]], "sites_fractional": [["Ga", 0.056, 0.1374, 0.0554], ["O", 0.6662, 0.2242, 0.0971], ["O", 0.7065, 0.9719, 0.0224], ["Ga", 0.2655, 0.3244, 0.7681], ["Y", 0.789, 0.6244, 0.3165], ["O", 0.1541, 0.4341, 0.3101], ["O", 0.7864, 0.1937, 0.3443], ["Y", 0.159, 0.6006, 0.214], ["O", 0.3047, 0.889, 0.9457], ["O", 0.6206, 0.3315, 0.482], ["O", 0.6679, 0.9675, 0.254], ["O", 0.9961, 0.9241, 0.4993], ["O", 0.6671, 0.7685, 0.3907], ["O", 0.1623, 0.0211, 0.1118], ["Y", 0.8027, 0.1, 0.168], ["Ga", 0.1976, 0.7187, 0.6385], ["Y", 0.903, 0.5757, 0.0354], ["O", 0.8752, 0.7195, 0.4696], ["Ga", 0.6258, 0.72, 0.5426], ["Y", 0.7118, 0.372, 0.9487], ["O", 0.9024, 0.3539, 0.8796], ["Ga", 0.1858, 0.3574, 0.0189], ["Y", 0.918, 0.1787, 0.7989], ["Y", 0.1877, 0.2164, 0.3049], ["O", 0.8429, 0.2352, 0.627], ["O", 0.0348, 0.2854, 0.4274], ["O", 0.7513, 0.5579, 0.9195], ["Y", 0.4305, 0.3526, 0.4542], ["O", 0.8114, 0.4259, 0.1319], ["O", 0.2844, 0.4205, 0.9002], ["O", 0.066, 0.0952, 0.6642], ["O", 0.1417, 0.2181, 0.9422], ["Ga", 0.5087, 0.0272, 0.278], ["Ga", 0.6899, 0.6584, 0.8095], ["O", 0.4627, 0.7068, 0.5285], ["Y", 0.8161, 0.8869, 0.3938], ["O", 0.0797, 0.4653, 0.0781], ["O", 0.303, 0.6863, 0.758], ["O", 0.7885, 0.7822, 0.792], ["Y", 0.9649, 0.3953, 0.2634], ["Ga", 0.0562, 0.9035, 0.1554], ["O", 0.1202, 0.3561, 0.7111], ["Ga", 0.142, 0.8937, 0.4118], ["Y", 0.491, 0.5868, 0.1527], ["Y", 0.7548, 0.4108, 0.5958], ["Y", 0.6876, 0.997, 0.7036], ["O", 0.3156, 0.5079, 0.4833], ["Ga", 0.6112, 0.1025, 0.9729], ["O", 0.8161, 0.4495, 0.3963], ["O", 0.7639, 0.0289, 0.5135], ["Y", 0.5196, 0.2323, 0.7589], ["Y", 0.3416, 0.8434, 0.1535], ["Ga", 0.6587, 0.8478, 0.1341], ["Y", 0.935, 0.1416, 0.4816], ["O", 0.4287, 0.0226, 0.1343], ["O", 0.6235, 0.5497, 0.2724], ["O", 0.4759, 0.2103, 0.9683], ["O", 0.3987, 0.3751, 0.6793], ["O", 0.9261, 0.96, 0.2417], ["O", 0.5291, 0.0115, 0.8507], ["O", 0.3433, 0.9375, 0.6394], ["O", 0.5693, 0.1259, 0.61], ["O", 0.2735, 0.6643, 0.0587], ["O", 0.2883, 0.2705, 0.1213], ["O", 0.9258, 0.0752, 0.9922], ["O", 0.5269, 0.1617, 0.3606], ["O", 0.1764, 0.0492, 0.4124], ["O", 0.4196, 0.918, 0.3605], ["Y", 0.8659, 0.8818, 0.9402], ["O", 0.0789, 0.8115, 0.7283], ["O", 0.2431, 0.7833, 0.4894], ["Y", 0.6745, 0.3617, 0.2755], ["Y", 0.4454, 0.5152, 0.818], ["O", 0.7908, 0.7499, 0.1099], ["O", 0.0154, 0.215, 0.1949], ["Y", 0.3221, 0.0865, 0.9745], ["O", 0.4709, 0.3806, 0.2459], ["O", 0.5226, 0.7753, 0.1158], ["O", 0.103, 0.6105, 0.5841], ["O", 0.3215, 0.1692, 0.7729], ["O", 0.5328, 0.6821, 0.8375], ["O", 0.5784, 0.8623, 0.6228], ["O", 0.3468, 0.6628, 0.2721], ["Ga", 0.4392, 0.8744, 0.5172], ["Y", 0.4343, 0.848, 0.7982], ["O", 0.879, 0.986, 0.761], ["O", 0.9651, 0.5996, 0.2283], ["Y", 0.1348, 0.4303, 0.5162], ["O", 0.6156, 0.4024, 0.7706], ["Ga", 0.447, 0.3189, 0.0947], ["O", 0.0284, 0.8114, 0.0233], ["Ga", 0.9988, 0.4497, 0.7883], ["Ga", 0.3497, 0.6523, 0.4339], ["Y", 0.2502, 0.1026, 0.5978], ["Ga", 0.6547, 0.1601, 0.4655], ["O", 0.7039, 0.6131, 0.6391], ["O", 0.2725, 0.2585, 0.4806], ["O", 0.0187, 0.5951, 0.859], ["O", 0.7062, 0.171, 0.8459], ["Ga", 0.0114, 0.9456, 0.6663], ["O", 0.1504, 0.8182, 0.2615], ["O", 0.9226, 0.4827, 0.6462], ["Y", 0.9232, 0.6724, 0.6463], ["Y", 0.172, 0.7221, 0.911], ["O", 0.5094, 0.4491, 0.0066]]}, "run_times": ["r²SCAN and HSE06 on the channel's crystal in our DFT code (8 atoms): 26 s on 16 vCPUs (Intel Xeon).", "melt, quench and vibrations of the glass with PET-MAD, 6 runs (105 atoms): 2,072 to 2,583 s each on 4 vCPUs (AMD EPYC).", "r²SCAN relaxation of the glass in our DFT code, 6 runs (105 atoms): 153 to 570 s each on 16 vCPUs (AMD EPYC, Intel Xeon).", "levels of the glass in our DFT code, once with HSE06 and twice with dielectric-dependent PBE0, 6 runs (105 atoms): 259 to 563 s each on 16 vCPUs (AMD EPYC, Intel Xeon).", "melt and quench of the insulator on the channel with PET-MAD, 10 runs (224 atoms): 663 to 2,727 s each on 16 vCPUs (AMD EPYC, Intel Xeon).", "r²SCAN relaxation of the stack in our DFT code, 10 runs (224 atoms): 128 to 267 s each on 16 vCPUs (AMD EPYC, Intel Xeon)."]}